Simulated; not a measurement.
{"series": "recombinative desorption, as the reaction changes (crystal: Si; face: (001)-2×1; cover of the other sites: none; site: neighbouring atoms of two dimers in one row; a guest atom: with one P atom in the nearest like top site that isn't bonded to the site)", "what_changes": "the reaction", "about": "These values are gathered from the members' own records, and the series may have further members that aren't given here. A pair of members is compared in the methods that have both. The methods disagree on it if two put it in opposite orders, each by more than any stated margin, and it's otherwise too close to tell if one is within that margin. Signs are counted likewise. A percentage is null where the mean size is within the margin. Agreement between methods doesn't show that they're right.", "quantities": [{"quantity": "the largest rise on the whole way from the reactants to the products, any desorption included, in eV", "methods_and_checks": ["Plane-wave PAW DFT on slabs in the DFT code, with no zero-point terms. A learned potential proposed the structures, r²SCAN+rVV10 converged them, and any other method is a single point on those. This sort of step missed our check against measurements. Against 6 measured barriers to the desorption of H₂ from Si, Ge and diamond, and of HCl and HBr from Ge, with zero-point terms added and the lowest of our mechanisms for each, r²SCAN+rVV10 was off by 0.33 eV on average (15% of their mean size), and too high in 4. On the same structures the error was 0.34 eV (15%) in HSE06-D3(BJ), 0.43 eV (19%) in rev-vdW-DF2, 0.49 eV (21%) in RPBE. Of 8 differences over 0.3 eV between those cases, r²SCAN+rVV10 had the right sign in 8, and was off by 0.63 eV (39%) on average. Most of the references rest on desorption peaks with an assumed prefactor, and are uncertain by about 15%. The largest misses, on diamond, are each for one mechanism. RPBE has no dispersion term, so can put a state that dispersion binds, as it does a large adsorbed molecule, far too high. The methods' agreement is therefore also counted without it."], "members": [{"member": "Cl* + H* → HCl(g), at neighbouring atoms of two dimers in one row (Si–Cl and Si–H)", "note": "No saddle was found. Its own record lists a doubt.", "r²SCAN+rVV10": 2.86, "HSE06-D3(BJ)": 2.74, "rev-vdW-DF2": 2.43, "RPBE": 2.12}, {"member": "H* + H* → H₂(g), at neighbouring atoms of two dimers in one row (Si–H and Si–H)", "note": "Its own record lists a doubt. In one of its states a bare dimer is flat, and the methods disagree on what that costs. The program warned of one of its states in rev-vdW-DF2.", "r²SCAN+rVV10": 2.28, "HSE06-D3(BJ)": 2.25, "rev-vdW-DF2": 2.03, "RPBE": 2.09}], "agreement": {"margin": 0.03, "all methods but RPBE": {"on_each_member's_sign": {"agree": 2, "disagree": 0}, "on_each_pair's_order": {"agree": 1, "disagree": 0}}, "all methods": {"on_each_member's_sign": {"agree": 2, "disagree": 0}, "on_each_pair's_order": {"agree": 0, "disagree": 0, "too_close_to_tell": 1}}, "HSE06-D3(BJ) against r²SCAN+rVV10": {"on_each_member's_sign": {"agree": 2, "disagree": 0}, "on_each_pair's_order": {"agree": 1, "disagree": 0}, "mean_difference": -0.075, "mean_absolute_difference_as_percent_of_the_mean_size": 2.9, "mean_absolute_difference_in_changes_between_members_as_percent_of_their_mean_size": 15.5}, "rev-vdW-DF2 against r²SCAN+rVV10": {"on_each_member's_sign": {"agree": 2, "disagree": 0}, "on_each_pair's_order": {"agree": 1, "disagree": 0}, "mean_difference": -0.34, "mean_absolute_difference_as_percent_of_the_mean_size": 13.2, "mean_absolute_difference_in_changes_between_members_as_percent_of_their_mean_size": 31.0}, "RPBE against r²SCAN+rVV10": {"on_each_member's_sign": {"agree": 2, "disagree": 0}, "on_each_pair's_order": {"agree": 0, "disagree": 0, "too_close_to_tell": 1}, "mean_difference": -0.465, "mean_absolute_difference_as_percent_of_the_mean_size": 18.1, "mean_absolute_difference_in_changes_between_members_as_percent_of_their_mean_size": 94.8}}}, {"quantity": "the reaction energy, in eV", "methods_and_checks": ["Plane-wave PAW DFT on slabs in the DFT code, with no zero-point terms. A learned potential proposed the structures, r²SCAN+rVV10 converged them, and any other method is a single point on those. This sort of step missed our check against measurements. Against 6 measured barriers to the desorption of H₂ from Si, Ge and diamond, and of HCl and HBr from Ge, with zero-point terms added and the lowest of our mechanisms for each, r²SCAN+rVV10 was off by 0.33 eV on average (15% of their mean size), and too high in 4. On the same structures the error was 0.34 eV (15%) in HSE06-D3(BJ), 0.43 eV (19%) in rev-vdW-DF2, 0.49 eV (21%) in RPBE. Of 8 differences over 0.3 eV between those cases, r²SCAN+rVV10 had the right sign in 8, and was off by 0.63 eV (39%) on average. Most of the references rest on desorption peaks with an assumed prefactor, and are uncertain by about 15%. The largest misses, on diamond, are each for one mechanism. RPBE has no dispersion term, so can put a state that dispersion binds, as it does a large adsorbed molecule, far too high. The methods' agreement is therefore also counted without it."], "members": [{"member": "Cl* + H* → HCl(g), at neighbouring atoms of two dimers in one row (Si–Cl and Si–H)", "note": "Its own record lists a doubt.", "r²SCAN+rVV10": 2.86, "HSE06-D3(BJ)": 2.74, "rev-vdW-DF2": 2.43, "RPBE": 2.12}, {"member": "H* + H* → H₂(g), at neighbouring atoms of two dimers in one row (Si–H and Si–H)", "note": "Its own record lists a doubt. In one of its states a bare dimer is flat, and the methods disagree on what that costs.", "r²SCAN+rVV10": 2.03, "HSE06-D3(BJ)": 1.94, "rev-vdW-DF2": 1.6, "RPBE": 1.47}], "agreement": {"margin": 0.03, "all methods but RPBE": {"on_each_member's_sign": {"agree": 2, "disagree": 0}, "on_each_pair's_order": {"agree": 1, "disagree": 0}}, "all methods": {"on_each_member's_sign": {"agree": 2, "disagree": 0}, "on_each_pair's_order": {"agree": 1, "disagree": 0}}, "HSE06-D3(BJ) against r²SCAN+rVV10": {"on_each_member's_sign": {"agree": 2, "disagree": 0}, "on_each_pair's_order": {"agree": 1, "disagree": 0}, "mean_difference": -0.105, "mean_absolute_difference_as_percent_of_the_mean_size": 4.3, "mean_absolute_difference_in_changes_between_members_as_percent_of_their_mean_size": 3.6}, "rev-vdW-DF2 against r²SCAN+rVV10": {"on_each_member's_sign": {"agree": 2, "disagree": 0}, "on_each_pair's_order": {"agree": 1, "disagree": 0}, "mean_difference": -0.43, "mean_absolute_difference_as_percent_of_the_mean_size": 17.6, "mean_absolute_difference_in_changes_between_members_as_percent_of_their_mean_size": 0.0}, "RPBE against r²SCAN+rVV10": {"on_each_member's_sign": {"agree": 2, "disagree": 0}, "on_each_pair's_order": {"agree": 1, "disagree": 0}, "mean_difference": -0.65, "mean_absolute_difference_as_percent_of_the_mean_size": 26.6, "mean_absolute_difference_in_changes_between_members_as_percent_of_their_mean_size": 21.7}}}]}